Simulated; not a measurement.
{"formula": "RbBaCrS4", "space_group": "P2_1/m", "property": "plasma frequency and Fermi velocity", "method": {"name": "r²SCAN+rVV10", "program": "The DFT code and BoltzTraP2 26.3.1", "known_error": "In our tests on 28 metals, its plasma frequencies missed the measured ones by 13% in the median and were mostly too high, most of all in the magnets Fe and FeSn, at 1.7 and 2.6 times the measured."}, "notes": ["BoltzTraP2 interpolated the bands from 8938 irreducible k-points. The sums over the Fermi surface are at 300 K, without spin–orbit coupling. The plasma frequency is Drude's, unscreened. All electrons are taken to have one mean free path λ, which isn't calculated. Correlations that make electrons heavier are left out.", "These are the figures of the magnetic order that is given, and can change much with that order.", "The remaining notes are on the crystal's structure and ground state.", "Without a U, r²SCAN+rVV10 can turn an insulating sulfide or selenide with moments into a metal, as r²SCAN did GaV₄S₈ in our tests, though most such metals had no gap in HSE06 either.", "r²SCAN+rVV10 can give a metal moments that are too large, or that the real one lacks, and can choose the wrong order."], "structure": {"cell": {"a": 6.495, "b": 6.656, "c": 9.414, "beta": 110.13}, "sites": [["Rb", "2e", 0.1532, 0.25, 0.4036], ["Ba", "2e", 0.28, 0.25, 0.9731], ["Cr", "2e", 0.6623, 0.25, 0.7786], ["S", "2e", 0.8238, 0.25, 0.0217], ["S", "2e", 0.8892, 0.25, 0.6649], ["S", "4f", 0.4564, 0.5031, 0.7255]], "relaxed_in": "r²SCAN+rVV10", "starting_structure": "a calculated one from the Alexandria database"}, "values": {"plasma_frequency_eV": 0.63, "rms_fermi_velocity_1e5_m_per_s": 1.13, "resistivity_times_mean_free_path_1e-16_ohm_m2": 149, "lowest_plasma_frequency_eV": 0.44, "highest_plasma_frequency_eV": 0.81, "resistivity_times_mean_free_path_along_best_axis_1e-16_ohm_m2": 96.2, "resistivity_times_mean_free_path_along_worst_axis_1e-16_ohm_m2": 281, "spin_polarisation_of_current_percent": 100}, "ground_state": {"method": "r²SCAN+rVV10", "program": "dft", "energy_above_hull_meV_per_atom": 75, "magnetic_order": "ferromagnetic"}, "notes_on_the_results": {"notes": ["The plasma frequency is 0.81 eV along b, 0.57 normal to the ab plane and 0.44 along a, with a root mean square of 0.63.", "The resistivity times λ is 96.2 × 10⁻¹⁶ Ω m² along b, 163 at 7° from the normal to the ab plane and 281 at 7° from a, with a harmonic mean of 149.", "The mean plasma frequency is 0.63 eV for the majority spin and 0.00 eV for the minority spin, which add in squares. In these sums the two spins have 0.32 and 0.00 states per eV and atom. With one relaxation time, the current's spin polarisation is 100%, in favour of the majority spin."]}, "run_times": {"this_property": ["r²SCAN+rVV10 single point with band energies, 28 runs (14 atoms, 320 k-points, spin-polarised): from 37 s (bands at 165 k-points) to 4.1 min (bands at 688 k-points) on 16 vCPUs, summing to 46 min.", "BoltzTraP2, band interpolation and Boltzmann transport, 5 runs (14 atoms, 4 bands): from 1 s (63 irreducible k-points) to 35 s (3,160 irreducible k-points) on 4 vCPUs (AMD EPYC), summing to 45 s.", "BoltzTraP2, band interpolation and Boltzmann transport (14 atoms, 4 bands, 8,938 irreducible k-points): 3.1 min on 32 vCPUs (AMD EPYC).", "Together these used 14 vCPU-hours."]}}